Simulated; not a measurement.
{"formula": "Ta2Te", "space_group": "P4/nmm", "property": "Bader charges", "method": {"name": "r²SCAN+rVV10, with Bader's analysis of the density", "program": "our DFT code", "known_error": "In our tests on over 100 crystals, our DFT code's and VASP's mean charges of an element differed by 0.01 e in the median, and by about 0.3 e at most, in perchlorates, where our DFT code's match a calculation with all the electrons."}, "notes": ["Sites are numbered by element in the order of the structure's list, and are given only where an element's atoms differ by 0.05 e or more.", "A Bader charge is not an oxidation state: in a salt it's usually smaller, and in an alloy it also counts how the atoms share the space.", "Our own script averages the atoms' charges, and gives any maximum of the density on a bond between two like atoms of a non-metal or metalloid to those atoms.", "Electrons between the atoms, as in an electride, count as an atom's unless the density has a maximum there.", "The values leave out spin–orbit coupling."], "values": {"mean_charges_e": {"Ta": 0.35, "Te": -0.71}, "charges_of_unlike_sites_e": {"Ta1": 0.28, "Ta2": 0.42}, "mean_basin_volumes_Å3": {"Ta": 17.2, "Te": 30.2}}, "structure": {"origin_choice": 2, "cell": {"a": 3.447, "c": 10.876}, "sites": [["Ta", "2c", 0.25, 0.25, 0.0704], ["Ta", "2c", 0.25, 0.25, 0.7891], ["Te", "2c", 0.25, 0.25, 0.3513]], "relaxed_in": "r²SCAN+rVV10", "starting_structure": "a calculated one, made by putting other elements into a structure from the Materials Project or the Crystallography Open Database and relaxing it with the learned potential PET-OMat"}, "ground_state": {"method": "r²SCAN+rVV10", "program": "our DFT code", "energy_above_hull_meV_per_atom": 2, "magnetic_order": "none"}, "run_times": {"this_property": ["Our DFT code, r²SCAN+rVV10 single point with Bader charges (6 atoms, 726 k-points): 24 s on 4 vCPUs (AMD EPYC)."]}}